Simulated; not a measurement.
{"formula": "MgGeP2", "space_group": "I-42d", "property": "surface energy and band edges", "of": {"face": "(1 1 0)", "termination": "P, with MgGe at 0.12 Å beneath it as cut"}, "method": {"name": "r²SCAN on a slab, with HSE06 for the band edges that are marked so", "program": "dft", "known_error": "In our tests on ten faces, ionisation energies were on average 0.4 eV off in HSE06 and 0.8 in r²SCAN, and up to 1.1 and 1.7 too low (MgO), and seven faces' affinities 0.3 and 0.4 eV off on average, and up to 0.9 and 1.2; the surface energy is untested."}, "notes": ["The band edges are the crystal's own, and leave out the face's states in the gap.", "The cut breaks 4.6 Ge–P (2.33 Å) and 4.6 Mg–P (2.54 Å) bonds per nm², for the two new faces together.", "The slab is bare and stoichiometric. A learned potential (PET-OMat) chose its cut and starting positions, from which r²SCAN relaxed it, with its middle held. A reconstruction may have been missed.", "The remaining notes are on the crystal's structure and ground state.", "The gap in r²SCAN is typically 20 to 30% too narrow, by our tests."], "values": {"surface_energy_J_per_m2": 0.82, "ionisation_energy_eV": 5.52, "electron_affinity_eV": 3.79, "ionisation_energy_hse06_eV": 5.76, "electron_affinity_hse06_eV": 3.66, "gap_at_face_eV": 1.18, "empty_surface_states_below_conduction_bottom_eV": 0.55, "tensile_surface_stress_averaged_over_directions_N_per_m": 0.8, "outer_atoms_move_out_from_slab_middle_A": {"P": 0.25}}, "structure": {"cell": {"a": 5.766, "c": 10.611}, "sites": [["Mg", "4a", 0, 0, 0], ["Ge", "4b", 0, 0, 0.5], ["P", "8d", 0.2805, 0.25, 0.125]], "relaxed_in": "r²SCAN", "starting_structure": "a calculated one from the Materials Project", "slab": {"atoms": 40, "thickness_A": 20.4, "surface_cell": {"a": 6.69, "b": 6.69, "gamma": 104.9}}}, "ground_state": {"method": "r²SCAN", "program": "dft", "energy_above_hull_meV_per_atom": 4, "magnetic_order": "none"}, "run_times": {"this_property": ["The learned potential PET-OMat, first guess at the structure, which DFT may not use (8 atoms): 12 s on 4 vCPUs (AMD EPYC).", "The learned potential PET-OMat, screening and relaxations of candidate slabs, 3 runs (at most 128 atoms): from 49 s (1 face) to 3.5 min (13 faces) on 16 vCPUs, summing to 5.6 min.", "r²SCAN relaxation in a fixed cell, 8 runs (cell with vacuum): from 33 s (24 atoms, 9 k-points, 3 steps) to 7.8 min (64 atoms, 6 k-points, 8 steps) on 16 vCPUs, summing to 27 min.", "r²SCAN single point, 10 runs: from 4 s (8 atoms, 54 k-points) to 51 s (8 atoms, 1,170 k-points) on 4 vCPUs (AMD EPYC), summing to 3.2 min.", "r²SCAN single point, 17 runs: from 15 s (16 atoms, 105 k-points) to 12 min (64 atoms, 54 k-points, cell with vacuum) on 16 vCPUs, summing to 29 min.", "r²SCAN single point with band energies, 4 runs (cell with vacuum): from 96 s (40 atoms, 9 k-points, bands at 20 k-points) to 7.5 min (64 atoms, 15 k-points, bands at 18 k-points) on 16 vCPUs, summing to 17 min.", "r²SCAN single point with band energies (8 atoms, 75 k-points, bands at 1 k-point): 3 s on 4 vCPUs (AMD EPYC).", "HSE06 single point with band energies (8 atoms, 75 k-points, bands at 3 k-points): 31 s on 16 vCPUs (AMD EPYC).", "HSE06 single point, 4 runs (cell with vacuum): from 77 s (24 atoms, 4 k-points) to 21 min (48 atoms, 3 k-points) on 16 vCPUs, summing to 49 min.", "Together these used 35 vCPU-hours.", "These runs were for 6 cuts of its faces together."]}}